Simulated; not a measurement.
{"formula": "Na2CeSb2S6", "space_group": "C2/m", "property": "point defect", "of": {"defect": "interstitial H"}, "method": {"name": "r²SCAN+rVV10 supercell at one k-point, searched from several starting structures in PBEsol, corrected for its size, and set against HSE06's band edges", "program": "VASP 6.6.1, with our DFT code for the band edges and the permittivity, and pydefect 0.10.1 for the correction"}, "notes": ["Charges from +1 to −1 were calculated, in a supercell of 55 atoms whose images lie 11.4 Å apart. There, at one mean-value k-point, away from Γ, VASP relaxed ten defect structures with PBEsol, and then, with r²SCAN+rVV10, the best at each charge that the defect held. A relaxation stops, often at its first step in the second functional, once it is predicted to gain under 4 meV more in the first or 8 meV in the second, and that gain is counted. One that runs out of steps may have up to 50 meV left. The size correction (after Kumagai and Oba) uses a static permittivity of 8 to 81 by axis.", "Only its likeliest places were calculated, so a lower one may have been missed. Only the nearest neighbours are listed, so longer bonds may be left out.", "The remaining notes are on the crystal's structure and ground state.", "r²SCAN leaves the 4f electron of trivalent Ce at the Fermi level, which can make an insulator a metal. A partly filled 4f shell has several states in r²SCAN, and a calculation can end in one that is up to 0.1 eV per atom above the lowest.", "Without spin–orbit coupling, a narrow gap in r²SCAN+rVV10 of a compound of Sb, Te, Hg or Tl can be too wide as well as too narrow."], "caution": "Some of these results are doubtful; see the notes after them.", "values": {"stable_charges": null, "transition_levels": null, "formation_energy_with_fermi_level_at_valence_band_top_eV": null, "formation_energy_with_fermi_level_in_mid_gap_eV": null}, "structure": {"cell": {"a": 6.912, "b": 11.99, "c": 6.978, "beta": 109.97}, "sites": [["Na", "4g", 0, 0.1684, 0], ["Ce", "2c", 0, 0, 0.5], ["Sb", "4h", 0, 0.3308, 0.5], ["S", "4i", 0.2452, 0, 0.2719], ["S", "8j", 0.2408, 0.17, 0.7259]], "relaxed_in": "r²SCAN+rVV10", "starting_structure": "a calculated one from the Alexandria database"}, "ground_state": {"method": "r²SCAN+rVV10", "program": "our DFT code", "energy_above_hull_meV_per_atom": 65, "magnetic_order": "none"}, "notes_on_the_results": {"notes": ["The band edges are HSE06's, by our DFT code, 1.5 eV apart. Aligned by the mean electrostatic potential, HSE06's valence-band top lies 0.17 eV below r²SCAN+rVV10's, and its conduction-band bottom 0.67 eV above r²SCAN+rVV10's, whose gap is 0.63 eV with the supercell's settings. These values leave out spin–orbit coupling, which narrows the ground state's gap by 0.10 eV. Unless it is said below, a deep level stays put while those edges move, so its depth changes by that edge's shift.", "The defect's levels aren't settled, since at a charge of 0 a run didn't finish or didn't settle.", "The study goes on without counting those runs of the defect, so none of the numbers below is settled. As the Fermi level rises through the gap, the defect's charge goes from +1 to 0. (+1/0) lies 0.91 eV above the valence-band top and 0.56 eV below the conduction-band bottom: its electron traps itself on a single Ce (one with 6 S neighbours). That comes from the closed shell's own orbital, counted from the band edge, which avoids the self-interaction that spreads such a carrier. This level moves with that edge, so HSE06's shift is no part of its depth.", "At a charge of +1, it has 1 S at 1.34 Å. At a charge of 0 the defect has the trapped electron. 100% of its orbital is on one Ce. The Ce's 6 bonds to S, of 2.67 to 2.89 Å, lengthen by between 0.04 and 0.10 Å.", "Formation energy, not settled: 0.88 eV with the Fermi level in mid-gap (0.15 eV at the valence-band top and 1.06 eV at the conduction-band bottom), under the conditions of growth that favour the defect most, with a chemical potential, counted from the element at 0 K, of −0.71 eV for H, in equilibrium with H₂ gas at 1000 K and 1 bar. Steam and other gaseous compounds are counted only as solids at 0 K, so in a crystal that hydrogen reduces easily the true energy is higher. From H₂ gas at 1000 K and 1 bar, whatever else that would form, H⁺ costs 0.15 eV with the Fermi level at the valence-band top.", "At a charge of 0 the defect can capture a hole from the valence-band top, which frees 0.91 eV. Its luminescence isn't settled, since its levels aren't, so these numbers are only for information. The atoms then move, by 1.8 amu^½ Å in mass-weighted distance, and give 0.31 eV to phonons, so the emission peaks at 0.60 eV. Of that relaxation, 0.16 eV is the correction for the cell's size, mostly for the ions' polarisation beyond it. The motion and its forces are only those within the cell. By the forces that set off that motion, the phonons' mean energy is 32 meV, and so the Huang–Rhys factor is 9.7. That makes the band 0.23 eV wide at half its height in the cold, and 0.32 eV at 300 K. The two states' parabolas cross 0.29 eV up, which is the classical barrier to capture without light. Any error in HSE06's gap passes into these energies.", "At a charge of 0 at least one starting structure didn't settle, or rearranged the whole cell, and is left out. Much of the conduction-band bottom lies on Ce, whose 4f levels r²SCAN+rVV10 misplaces, so the defect's levels are less sure than usual.", "The remaining notes are on the crystal's structure and ground state.", "Its Ce comes out tetravalent, with no moment, which is doubtful in a compound without N, O, F or Cl: in our tests Ce was trivalent in all 30 such compounds that had a gap and a measured structure, though most of their formulas ask for that. So the real crystal, if it exists, may have moments on Ce, and then a narrower gap or none, whatever the method's usual error."], "on_the_method": {"known_error": "This sort of defect wasn't checked systematically, but donors' levels deeper than 0.1 eV were 0.4 eV from measured ones on average, and anion vacancies' 0.6 eV; formation energies were 0.5 eV off for Schottky and Frenkel pairs, nearly all in halides, and a like calculation of neutral oxygen vacancies was 0.8 eV off."}}, "run_times": {"this_property": ["Our DFT code, r²SCAN single point, 2 runs (11 atoms): 11 s (36 k-points) and 69 s (160 k-points) on 4 vCPUs (Intel Xeon).", "Our DFT code, r²SCAN single point with band energies (11 atoms, 100 k-points, bands at 150 k-points): 18 s on 16 vCPUs (Intel Xeon).", "Our DFT code, r²SCAN single point with band energies, 2 runs (11 atoms): 17 s (80 k-points, bands at 4 k-points) and 19 s (100 k-points, bands at 20 k-points) on 4 vCPUs (Intel Xeon).", "Our DFT code, HSE06 single point (11 atoms, 4×4×4 k-mesh): 2.4 min on 16 vCPUs (Intel Xeon).", "Our DFT code, r²SCAN DFPT Γ-point phonons, permittivity and Born charges with their ground state (11 atoms, 160 k-points, 640-point k-mesh for the field's response in a reduced basis, 1,920-point k-mesh for the sum of the electric susceptibility): 36 min on 16 vCPUs (Intel Xeon).", "pydefect, finite-size charge corrections, 15 runs: 2 to 4 s each on 4 vCPUs, summing to 42 s.", "Its runs, timed or not, include those on the perfect crystal, and any on an element, but not those behind its hull of competing phases."]}}